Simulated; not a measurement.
{"fragment": "BBB", "formula": "B3", "face": "C54-TiSi₂(111)", "about": "Part of a survey of atoms and small clusters of C, B, Si and P, some with N or O, which a precursor or co-reactant might leave in the thermal atomic layer deposition of TiSi2 on itself. The slab was cut from the crystal at rev-vdW-DF2's lattice (a = 4.805, b = 8.267, c = 8.541 Å), and is 6.9 Å thick, with its lowest 42% of atoms held and Si outermost. In rev-vdW-DF2 it had the lowest surface energy of 26 endings of 9 low-index faces that aren't polar, each in its smallest cell, at chemical potentials midway between those of the film's equilibria with its two neighbouring solids. In rev-vdW-DF2's tests of this slab with Cl, CO and an adatom, a finer k-mesh than the energies' moved an energy of adsorption by up to 0.01 eV (1.1%), a wider cell (where the site was the same) by 0.006 eV (0.5%), and more held layers by 0.04 eV (3.5%), where the percentages are of those energies' mean size. The film is taken to be this form of the crystal, though it may grow in another, or be amorphous.", "method": "Plane-wave PAW DFT. rev-vdW-DF2 made the structures and vibrations, from starts that learned potentials proposed, and r²SCAN+rVV10, optB88-vdW and RPBE are single points on those structures. optB88-vdW is close kin to rev-vdW-DF2, so their agreement shows little, and RPBE has no dispersion, so it binds large fragments too weakly. A star marks what is adsorbed. Each fragment is alone in its cell on a clean face, where a film that grows is crowded and rough. Energies are electronic, with no zero-point energy unless they say so. The slab is Ti24Si48, with its lowest 30 atoms held, in a cell of 1.36 nm² by 22.5 Å, with a dipole correction. Its k-mesh is 2×2 shifted for structures and 3×3 for energies, which are extrapolated from a Gaussian smearing of 0.2 eV. Each energy had a search for lower electronic states. rev-vdW-DF2's also tested for a magnet, and the other methods have spin only where it found one. Free molecules and solids were relaxed in rev-vdW-DF2 too, in cells and meshes of their own, and each method has one cutoff for them and the slab. Atoms count as bonded within 1.22 times the sum of their covalent radii plus 0.1 Å, and hollows of different stacking aren't told apart. Wavenumbers are with the slab held still, so by the reduced mass the stretch of a bond to one of its atoms is too low, by up to about half where that atom is much the lighter.", "search": "The learned potential PET-MAD relaxed 112 starts, which were made by docking it at random sites. It then tried 64 changes to the lowest. Another learned potential relaxed 144 more starts. DFT relaxed 4 of the proposed structures.", "known_errors": ["Against 9 binding energies of H, O and small molecules on Ru, Rh and Ir, derived from measurements, the mean absolute error was 0.33 eV (29% of the mean size) in rev-vdW-DF2, 0.49 (43%) in r²SCAN+rVV10, 0.33 (29%) in optB88-vdW and 0.29 (25%) in RPBE. In rev-vdW-DF2, all of them were too strong. RPBE's error is mostly that of NH₃ and two alkanes, which it binds too weakly or not at all. In rev-vdW-DF2, 7 differences between them of over 0.2 eV (0.61 on average) were 25% off, and 100% had the right sign. So rev-vdW-DF2 missed our pass mark (0.2 eV and 25%, with differences under 50% off and 85% right in sign). Trends between faces are barely tested. No measured case had a halogen, a precursor or a large ligand, or was on Mo or a compound.", "No measured case had B, Si, P, a bare cluster or a C–C scission, and the error in an energy of formation grows with each atom.", "A random 75 early fragments were searched again, about three times as hard and from another seed. In rev-vdW-DF2 that found a state over 0.1 eV lower (3% of a mean formation energy) in 6 of them, by at most 0.8 eV. The larger ones among them had had about 50 to 65 starts on PET-MAD, where later ones have 112."], "first_starts_that_became_something_else_on_PET-MAD": {"cyclo[BBB]*": 38}, "formation_energy_eV": {"reaction": "3 BH3(g) → BBB* + 4.5 H2(g)", "rev-vdW-DF2": -2.23, "r²SCAN+rVV10": -1.96, "optB88-vdW": -1.82, "RPBE": -1.44, "range": "0.79 eV, 42% of their mean size (0.41 eV without RPBE)", "signs": "agree"}, "formation_energy_per_atom_eV": {"rev-vdW-DF2": -0.74, "r²SCAN+rVV10": -0.65, "optB88-vdW": -0.61, "RPBE": -0.48}, "in_rev-vdW-DF2": {"bonded": "B to 3 Si and 2 Ti; B to 1 Si and 2 Ti; B to 3 Si and 3 Ti", "bonds_to_the_slab_Å": {"B1–Si(s)": [2.08, 2.1, 2.52], "B1–Ti(s)": [2.25, 2.43], "B2–Si(s)": [1.97], "B2–Ti(s)": [2.32, 2.38], "B3–Si(s)": [2.04, 2.19, 2.5], "B3–Ti(s)": [2.28, 2.3, 2.48]}, "own_bonds_Å": {"B1–B2": 1.66, "B2–B3": 1.65}, "bader_charge_e": -2.87, "bader_charges_e": {"B1": -0.98, "B2": -0.82, "B3": -1.07}, "work_function_eV": {"clean": 4.68, "with_it": 4.77}, "d_band_centre_of_the_bonded_atoms_when_clean_eV": 1.11, "largest_move_of_a_slab_atom_Å": 1.23, "wavenumbers_cm-1": "272 305 379 392 500 543 578 878 988", "poses_and_their_eV_above_it_on_the_structures_mesh": [["B to 3 Si and 2 Ti; B to 1 Si and 2 Ti; B to 3 Si and 3 Ti", 0.0], ["B to 3 Si and 2 Ti; B to 1 Si and 2 Ti; B to 2 Si and 2 Ti", 0.43]], "structure_Å": "B1 0.00 0.00 0.10; B2 -1.64 0.24 0.18; B3 -1.94 1.79 -0.29; Ti(s) -0.89 0.74 -2.03; Ti(s) 1.97 0.04 -0.98; Si(s) -1.85 -1.56 -0.60; Si(s) 0.53 2.03 -0.08; Si(s) 0.68 -1.97 0.09; Ti(s) -3.70 0.14 -0.88; Si(s) -2.93 2.35 -2.17; Ti(s) -1.03 3.79 -0.96; Si(s) -3.15 3.27 0.43"}, "notes_on_the_results": {"doubts": ["It moves an atom of the slab by 1.23 Å, so it doesn't simply lie on the face as that was cut."]}, "run_times": ["a search for a fragment's poses with the learned potential PET-MAD (75 atoms): 415 s on 16 vCPUs (AMD EPYC).", "relaxations with a learned potential, and not DFT (75 atoms): 21 s on one shared H100.", "rev-vdW-DF2 relaxation of a slab, 5 runs (72 to 75 atoms): 25 to 156 s each on 16 vCPUs (AMD EPYC, Intel Xeon).", "rev-vdW-DF2 single point on a slab, with a search for lower electronic states, 3 runs (72 to 75 atoms): 15 to 295 s each on 16 vCPUs (AMD EPYC, Intel Xeon).", "r²SCAN+rVV10 single point on a slab, with a search for lower electronic states, 2 runs (72 to 75 atoms): 68 to 89 s each on 16 vCPUs (AMD EPYC).", "optB88-vdW single point on a slab, with a search for lower electronic states, 2 runs (72 to 75 atoms): 23 to 76 s each on 16 vCPUs (AMD EPYC, Intel Xeon).", "RPBE single point on a slab, with a search for lower electronic states, 2 runs (72 to 75 atoms): 31 to 39 s each on 16 vCPUs (AMD EPYC, Intel Xeon).", "rev-vdW-DF2 force constants of an adsorbate by finite differences in the DFT code (75 atoms): 219 s on 16 vCPUs (AMD EPYC)."]}